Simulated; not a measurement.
{"material": "amorphous Si₇₄Zn₂₀Ti₆ oxide", "family": "silicate glasses and oxynitrides", "design": {"base": "Si", "second": "Ti", "second_percent": 6, "third": "Zn", "third_percent": 20, "fourth": null, "fourth_percent": 0, "nitrogen": 0}, "nominal_atomic_percent": {"O": 64.29, "Si": 26.43, "Ti": 2.14, "Zn": 7.14}, "method": "One cell of this glass, which learned potentials quenched from the melt and DFT then relaxed. One cell's values scatter about the glass's. Springs kept the hot anions from pairing. So fast a quench leaves more disorder than a real glass has, and the composition may really crystallise or unmix. VASP then calculated the cells in r²SCAN+rVV10 at one k-point, without spin. A cell counts as relaxed if no force is over 0.15 eV/Å. A learned potential proposes how the ions follow a strain or a field, and directions in which it slides are pinned. That can leave one cell's modulus a fifth too high. The moduli are Voigt's averages, an upper bound. Neighbours are counted within 1.32 times the cation's usual distance to its three nearest anions, and their means are over the cations. The mean bond length averages each kind of bond's median. The formation energy is from the elements' crystals and molecules, whose runs had their own cutoff and k-meshes, with no correction. The electrons' responses are plain r²SCAN's. The spectrum is of independent electrons on a finer mesh, with the empty bands raised by HSE06's shift. Tauc's line is fitted where α is 30,000 to 100,000 per cm, and no gap is given where it ends well below the cells' lowest transitions. The index is at 633 nm, from ε∞ in a finite field, with that spectrum's dispersion.", "check_against_measurements": {"summary": "Against measurements on dense films and bulk glasses of oxides and oxynitrides, this method's mean error, and its root-mean-square error in a change, were: density 1% low and 5% (45 cases); Young's modulus 18% low and 21% (29 cases); index 1% high and 3% (34 cases); dielectric constant κ 3% low and 37% (76 cases); Tauc gap 13% low and 23% (31 cases, and 1 with no value). Over amorphous materials of all sorts, they were 1% high and 2% for 50 bond lengths, and 1% high and 13% for 53 coordination numbers. No formation energy or thermal conductivity was compared.", "properties": {"density": {"bar": "met", "least_change_taken_as_resolved": "12%"}, "Young's modulus": {"bar": "missed, with an error in a change of 21% (23% among films), against a bar of 11% and 64% for predicting no change", "least_change_taken_as_resolved": "26%"}, "refractive index": {"bar": "missed, with an error in a change of 4.1% among films, against a bar of 3.5% and 19% for predicting no change", "least_change_taken_as_resolved": "7%"}, "dielectric constant κ": {"bar": "missed, with an error in a change of 37% (45% among films), against a bar of 15% and 90% for predicting no change", "least_change_taken_as_resolved": "45%"}, "Tauc gap": {"bar": "missed, with an error in a change of 23%, against a bar of 9% and 39% for predicting no change", "least_change_taken_as_resolved": "26%"}, "mean bond length": {"bar": "missed, with an error in a change of 2.7% among films, against a bar of 2% and 22% for predicting no change", "least_change_taken_as_resolved": "4%"}, "mean coordination number": {"bar": "missed, with an error in a change of 13% (15% among films), against a bar of 10% and 69% for predicting no change", "least_change_taken_as_resolved": "17%"}}}, "atoms_in_the_cell": {"O": 63, "Si": 26, "Ti": 2, "Zn": 7}, "density_g_per_cm3": 2.937, "youngs_modulus_gpa": 79.959, "mean_coordination": 4.143, "mean_bond_length_angstrom": 1.721, "formation_energy_ev_per_atom": -2.781, "static_dielectric_constant": 6.376, "refractive_index": 1.608, "tauc_gap_ev": 4.738, "bulk_modulus_gpa": 44.618, "shear_modulus_gpa": 33.28, "electronic_dielectric_constant": 2.543, "hse06_gap_between_levels_at_gamma_ev": 4.53, "failures": [], "structure_from_the_learned_potential": {"cubic_cell_side_angstrom": 10.937, "positions_angstrom": {"O": [[5.386, 5.826, 10.22], [5.44, 10.599, 4.637], [9.083, 8.774, 5.529], [2.999, 8.645, 6.114], [9.554, 10.716, 3.342], [3.63, 8.279, 3.079], [1.909, 2.362, 4.58], [4.016, 1.517, 5.934], [9.108, 6.195, 1.089], [10.263, 7.454, 7.177], [6.191, 4.658, 5.767], [5.146, 6.185, 4.035], [7.662, 7.323, 10.091], [5.196, 1.645, 3.014], [5.463, 3.182, 10.24], [5.27, 10.231, 1.923], [0.939, 10.686, 9.574], [10.842, 6.673, 4.486], [9.464, 1.173, 5.633], [7.355, 1.623, 9.498], [10.742, 3.422, 5.73], [5.187, 0.55, 10.594], [3.731, 5.827, 1.969], [5.763, 6.847, 7.712], [3.156, 9.845, 0.305], [2.489, 6.261, 4.258], [10.454, 2.189, 3.427], [8.332, 6.691, 3.699], [7.146, 7.799, 1.665], [10.541, 3.867, 10.573], [9.779, 1.005, 10.249], [3.585, 8.533, 8.661], [0.412, 1.539, 7.54], [4.11, 3.772, 4.522], [8.524, 9.378, 8.07], [1.226, 6.528, 1.971], [0.174, 10.461, 1.138], [0.885, 5.49, 7.849], [7.987, 6.31, 6.637], [4.961, 10.252, 7.158], [2.847, 6.835, 10.686], [7.839, 1.763, 3.579], [6.921, 2.115, 1.152], [2.623, 3.692, 6.687], [0.63, 7.81, 9.388], [9.679, 8.439, 2.18], [7.744, 4.641, 10.42], [3.418, 5.494, 8.334], [1.88, 3.436, 9.172], [0.005, 10.007, 7.145], [0.726, 4.459, 3.44], [1.206, 1.852, 0.238], [9.081, 2.828, 7.735], [5.485, 8.751, 10.691], [6.599, 1.28, 6.411], [3.145, 10.895, 3.356], [7.838, 9.832, 0.071], [0.953, 9.317, 3.286], [9.664, 6.018, 9.264], [2.492, 10.747, 7.615], [6.55, 4.406, 8.189], [6.391, 3.92, 3.187], [2.031, 4.39, 0.6]], "Si": [[6.607, 2.366, 2.734], [5.293, 0.484, 6.048], [0.965, 0.083, 7.959], [4.736, 0.101, 3.244], [0.0, 6.69, 8.493], [3.78, 6.72, 3.342], [2.162, 4.495, 7.994], [10.141, 2.24, 6.677], [9.29, 1.213, 4.004], [6.57, 5.595, 7.006], [6.22, 1.793, 10.66], [10.545, 9.747, 2.525], [5.456, 4.624, 4.319], [1.121, 3.406, 10.628], [8.581, 7.272, 2.21], [1.055, 6.034, 3.547], [7.046, 8.486, 0.21], [0.519, 3.122, 4.279], [9.718, 9.01, 7.014], [3.2, 2.815, 5.449], [6.219, 4.534, 9.823], [0.264, 0.58, 10.845], [3.523, 9.5, 7.328], [8.656, 6.01, 10.497], [2.423, 5.883, 1.025], [4.759, 10.099, 0.394]], "Ti": [[9.223, 6.972, 5.258], [4.127, 6.792, 9.286]], "Zn": [[7.174, 2.473, 7.636], [7.293, 7.932, 8.11], [8.389, 10.805, 9.523], [9.26, 2.823, 9.719], [2.54, 9.354, 4.509], [2.048, 8.827, 9.996], [2.455, 9.56, 2.047]]}}, "structure_relaxed_by_dft": {"cubic_cell_side_angstrom": 10.901, "positions_angstrom": {"O": [[5.374, 5.824, 10.207], [5.434, 10.537, 4.614], [9.059, 8.746, 5.483], [2.992, 8.611, 6.104], [9.498, 10.678, 3.328], [3.623, 8.276, 3.072], [1.905, 2.344, 4.554], [4.026, 1.504, 5.902], [9.076, 6.154, 1.092], [10.233, 7.439, 7.148], [6.183, 4.627, 5.746], [5.149, 6.188, 4.041], [7.643, 7.288, 10.059], [5.175, 1.644, 3.014], [5.415, 3.171, 10.208], [5.248, 10.198, 1.908], [0.916, 10.647, 9.539], [10.809, 6.658, 4.474], [9.441, 1.18, 5.618], [7.325, 1.623, 9.451], [10.71, 3.437, 5.7], [5.156, 0.536, 10.536], [3.743, 5.824, 1.967], [5.727, 6.831, 7.683], [3.124, 9.808, 0.302], [2.495, 6.256, 4.253], [10.416, 2.185, 3.401], [8.289, 6.627, 3.695], [7.103, 7.757, 1.668], [10.507, 3.865, 10.57], [9.734, 1.011, 10.245], [3.575, 8.509, 8.645], [0.412, 1.552, 7.52], [4.096, 3.772, 4.496], [8.5, 9.366, 8.026], [1.236, 6.532, 1.963], [0.183, 10.4, 1.141], [0.894, 5.473, 7.811], [7.964, 6.297, 6.63], [4.967, 10.215, 7.143], [2.837, 6.821, 10.644], [7.806, 1.769, 3.571], [6.893, 2.098, 1.136], [2.621, 3.66, 6.665], [0.602, 7.779, 9.373], [9.638, 8.391, 2.186], [7.718, 4.599, 10.386], [3.426, 5.456, 8.315], [1.868, 3.418, 9.15], [0.029, 9.978, 7.094], [0.744, 4.452, 3.414], [1.207, 1.839, 0.26], [9.052, 2.853, 7.714], [5.454, 8.704, 10.651], [6.616, 1.264, 6.368], [3.122, 10.873, 3.352], [7.801, 9.798, 0.076], [0.935, 9.278, 3.311], [9.625, 5.971, 9.212], [2.501, 10.728, 7.597], [6.513, 4.396, 8.167], [6.374, 3.926, 3.15], [2.045, 4.374, 0.615]], "Si": [[6.581, 2.365, 2.713], [5.302, 0.469, 6.02], [0.969, 0.095, 7.93], [4.717, 0.098, 3.233], [10.895, 6.658, 8.457], [3.787, 6.721, 3.341], [2.164, 4.468, 7.968], [10.11, 2.26, 6.657], [9.252, 1.213, 3.989], [6.542, 5.578, 6.983], [6.184, 1.782, 10.611], [10.498, 9.702, 2.533], [5.447, 4.619, 4.295], [1.123, 3.394, 10.615], [8.539, 7.227, 2.21], [1.064, 6.026, 3.536], [7.015, 8.446, 0.211], [0.522, 3.116, 4.25], [9.694, 8.994, 6.969], [3.199, 2.797, 5.418], [6.185, 4.519, 9.8], [0.26, 0.571, 10.823], [3.525, 9.474, 7.313], [8.634, 5.969, 10.46], [2.433, 5.872, 1.024], [4.729, 10.057, 0.383]], "Ti": [[9.188, 6.942, 5.234], [4.124, 6.772, 9.251]], "Zn": [[7.146, 2.476, 7.595], [7.274, 7.91, 8.08], [8.37, 10.765, 9.493], [9.21, 2.835, 9.704], [2.524, 9.339, 4.512], [2.026, 8.78, 9.975], [2.42, 9.535, 2.043]]}}, "run_times": ["melt and quench on the learned potential PET-MAD-S 1.6 (with VASP's single points, to correct its pressure), 6 runs (98 to 101 atoms): 8,102 to 8,689 s each on 4 vCPUs (AMD EPYC).", "r²SCAN+rVV10 relaxation in VASP, 6 runs (98 to 101 atoms): 477 to 2,587 s each on 16 vCPUs (AMD EPYC).", "r²SCAN response to a field in VASP, 4 runs (98 atoms): 902 to 1,914 s each on 16 vCPUs (AMD EPYC, Intel Xeon).", "r²SCAN response to a field in VASP (again, by damped steps, as the Born charges had missed their sum rule), 3 runs (98 atoms): 1,598 to 2,423 s each on 16 vCPUs (AMD EPYC, Intel Xeon).", "r²SCAN+rVV10 force constants in VASP, 4 runs (98 atoms): 977 to 1,352 s each on 16 vCPUs (AMD EPYC, Intel Xeon).", "r²SCAN+rVV10 elastic constants in VASP, 6 runs (98 to 101 atoms): 1,661 to 3,390 s each on 16 vCPUs (AMD EPYC, Intel Xeon).", "HSE06 levels in VASP, 4 runs (98 atoms): 157 to 250 s each on 16 vCPUs (AMD EPYC).", "r²SCAN optical spectrum in VASP, 4 runs (98 atoms): 482 to 724 s each on 16 vCPUs (AMD EPYC)."]}